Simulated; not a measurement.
{"formula": "Mn5V4O12", "space_group": "C2/c", "property": "refractive index and optical absorption", "method": {"name": "r²SCAN+U by independent particles, moved to HSE06's gap, without excitons, local fields, phonons or spin–orbit coupling", "program": "dft", "known_error": "We have no test on magnets, and in our tests on 54 other crystals with direct gaps over 1.2 eV, it missed the refractive index measured below the gap by 3% on average."}, "notes": ["HSE06 can hold up moments and open a false gap in a compound that is really a metal, as many with one d electron or a mixed valence are.", "The onsets share the error of HSE06's gap. In our tests on 44 magnetic insulators of 3d metals, HSE06 missed the measured gap, mostly an edge of absorption, by 0.7 eV on average, and was usually too wide.", "Coordinates of k are in the reciprocal axes of the conventional cell.", "The remaining notes are on the crystal's structure and ground state.", "In our tests on oxides, the gap in r²SCAN with a U missed measured ones by 0.5 eV on average, and was about as often too wide as too narrow.", "r²SCAN+U can choose the wrong magnetic order, or give one to a crystal that really has none."], "caution": "Some of these results are doubtful; see the notes after them.", "structure": {"cell": {"a": 8.459, "b": 8.835, "c": 13.245, "beta": 109.04}, "sites": [["Mn", "4e", 0, 0.8827, 0.25], ["Mn", "8f", 0.1649, 0.497, 0.3337], ["Mn", "8f", 0.1625, 0.3801, 0.583], ["V", "4a", 0, 0, 0], ["V", "4c", 0.25, 0.25, 0], ["V", "8f", 0.0842, 0.2457, 0.1666], ["O", "8f", 0.0088, 0.2277, 0.0056], ["O", "8f", 0.0726, 0.4796, 0.1774], ["O", "8f", 0.1011, 0.0133, 0.1587], ["O", "8f", 0.1478, 0.2475, 0.325], ["O", "8f", 0.1872, 0.2492, 0.8424], ["O", "8f", 0.2529, 0.0201, 0.012]], "relaxed_in": "r²SCAN+U (U = 1.7 eV on Mn and 1 eV on V)", "starting_structure": "a calculated one from the Materials Project"}, "values": {"refractive_index_at_long_wavelengths": 2.23, "electronic_permittivity": 4.97, "refractive_index_at_589_nm": 2.7, "refractive_index_at_589_nm_by_polarisation": {"along b": 2.51, "nearly perpendicular to the ab plane": 2.7, "at 3° from a": 2.91}, "birefringence_at_long_wavelengths": 0.149, "birefringence_at_589_nm": 0.396, "abbe_number": null, "onset_of_direct_absorption_at_1_per_μm_eV": 1.96, "onset_above_band_gap_eV": 0.01, "onset_of_direct_absorption_at_10_per_μm_eV": 2.12, "direct_absorption_at_589_nm_per_μm": 8.3, "efficiency_of_an_ideal_solar_cell_0.5_μm_thick_by_direct_absorption_percent": 23.4}, "ground_state": {"method": "r²SCAN+U", "program": "dft", "energy_above_hull_meV_per_atom": 10, "magnetic_order": "ferrimagnetic"}, "notes_on_the_results": {"notes": ["Every transition is moved up by 1.29 eV, which makes the least direct gap 1.96 eV, as in HSE06. That is also its band gap, to within 0.02 eV.", "The transition across r²SCAN+U's least direct gap, at a point near k = (0.07, 0.96, −0.26), is weak: its Kane energy 2|p|²/m is 0.02 eV, as a mean over polarisations. No transition at that point up to 3.0 eV higher has a mean Kane energy of 1 eV.", "The polarisations' onsets lie close together: their spread, from where one reaches 1 per μm to where all do, is 0.08 eV.", "Up to 9 eV, the mean ε₂, smoothed by 0.1 eV, has 5 peaks, of which the lowest in energy and the most prominent are 2.3 at 2.4 eV, 2.3 at 3.0 eV, 4.2 at 6.7 eV and 5.1 at 7.8 eV.", "Light of 589 nm lies above the direct gap, so the index there is the real part of a complex one, which we haven't tested and which can change fast with the wavelength. The mean index doesn't rise from 656 nm to 486, where it is 2.52 and 2.20, so it has no Abbe number.", "Sunlight (AM1.5G) offers 15.7 mA/cm² above the band gap of 1.95 eV, of which a film 500 nm thick on a mirror, with no reflection at its front, absorbs 15.4. With only the radiative loss of a perfect absorber with that gap, a film's efficiency would be 23.4%. That is as uncertain as the absorption near the edge.", "The shift exceeds the gap that it corrects, so the strength of the absorption near the edge is uncertain. Where that absorption is strong, the index is uncertain too, even at long wavelengths. In a magnet one shift for all transitions is crude, and those within an ion's own shell, which colour many such crystals, are missing."]}, "run_times": {"this_property": ["HSE06 single point with band energies (42 atoms, 18 k-points, bands at 7 k-points, spin-polarised): 1.8 min on 32 vCPUs (AMD EPYC).", "r²SCAN+U single point with independent-particle optics (42 atoms, 108 k-points, 401 bands, k·p interpolation between the k-points, spin-polarised): 5.1 min on 16 vCPUs (AMD EPYC).", "r²SCAN+U single point with independent-particle optics (42 atoms, 108 k-points, 1 k-point for the optics, 142 empty bands, spin-polarised): 3.0 min on 16 vCPUs (AMD EPYC).", "Together these used 3.1 vCPU-hours."]}}